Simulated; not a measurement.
{"formula": "Zn2Sn3O8", "space_group": "C2/m", "property": "phonon spectrum", "method": {"name": "harmonic phonons by finite displacements in r²SCAN", "program": "The DFT code for the forces and phonopy 4.13 for the interpolation, with our own scripts for the force constants and sums", "known_error": "In our tests of r²SCAN on insulators without moments, the highest optical frequency at Γ, without any longitudinal shift, was typically 1.3% from the measured one (91 crystals) and the entropy at 298 K 1.2% (62), with nine in ten within about 6 and 4%, but one soft polar mode was 30% too low."}, "notes": ["The force constants are from frozen waves at 6 distinct wavevectors, on a superlattice that is at least 10 Å across.", "The LO–TO splitting is from Born charges and ε∞ found by perturbation theory with r²SCAN.", "The optical frequencies at Γ are without the shift of the longitudinal modes.", "The sums over the modes are given whether or not the crystal survives to each temperature, and leave out anharmonicity and thermal expansion.", "An instability between the calculated wavevectors could be missed, as could a weak one to a uniform strain.", "The Debye temperature is that of a Debye spectrum with the same mean frequency, and can lie far from the usual one, which rests on the sound waves.", "The dispersion's lines are in the reciprocal axes of the conventional cell, and run from Γ up to the wave that doubles the primitive cell. A point with * is interpolated, which is least sure for the lowest branches, and can make a real mode imaginary. At ζ = 0 the longitudinal modes have their shift for that direction.", "Wavevectors q are in the reciprocal axes of the conventional cell.", "The values leave out spin–orbit coupling.", "The remaining notes are on the crystal's structure and ground state.", "The gap of an oxide of Zn, Cd, In or tetravalent Sn in r²SCAN is often half the real one."], "values": {"has_imaginary_modes": false, "highest_frequency_cm-1": 669, "optical_frequencies_at_gamma_cm-1": [82, 103, 140, 143, 148, 151, 166, 190, 198, 234, 261, 288, 316, 325, 326, 329, 350, 379, 400, 404, 404, 442, 481, 484, 487, 494, 502, 545, 550, 557, 559, 592, 592, 640, 640, 649], "highest_longitudinal_frequency_at_gamma_cm-1": 669, "frequencies_at_zone_boundary_cm-1": {"q = (1, 0, 0)": [49, 56, 105, 113, 122, 131, 147, 148, 158, 182, 190, 198, 234, 264, 285, 288, 339, 340, 343, 367, 383, 393, 393, 422, 438, 475, 503, 505, 519, 545, 562, 564, 577, 581, 590, 594, 636, 647, 651], "q = (1, 0, 1/2)": [65, 96, 106, 112, 122, 139, 139, 139, 151, 155, 156, 205, 234, 266, 272, 312, 330, 339, 352, 358, 392, 396, 404, 423, 451, 472, 519, 527, 528, 536, 552, 564, 569, 577, 601, 605, 635, 640, 646], "q = (1/2, 1/2, 0)": [66, 87, 94, 109, 109, 138, 142, 156, 166, 172, 203, 207, 226, 232, 275, 289, 316, 332, 354, 370, 384, 398, 409, 438, 452, 485, 495, 517, 521, 535, 541, 551, 557, 592, 613, 627, 632, 639, 651], "q = (1/2, 1/2, 1/2)": [73, 86, 98, 112, 137, 141, 151, 152, 160, 167, 178, 221, 230, 246, 260, 274, 318, 337, 354, 365, 378, 399, 416, 426, 465, 476, 485, 504, 512, 534, 537, 572, 576, 577, 612, 631, 634, 645, 646], "q = (0, 0, 1/2)": [76, 83, 93, 99, 108, 137, 140, 147, 148, 162, 184, 202, 212, 262, 268, 284, 331, 333, 348, 377, 379, 388, 398, 403, 436, 474, 483, 497, 514, 516, 538, 554, 561, 571, 614, 633, 640, 660, 662]}, "dispersion_cm-1": {"(ζ, 0, 0)": {"ζ = 0": [0, 0, 0, 82, 103, 140, 143, 148, 166, 180, 190, 206, 234, 261, 288, 316, 325, 329, 334, 352, 379, 400, 404, 405, 442, 484, 487, 494, 502, 536, 550, 557, 557, 591, 592, 609, 641, 649, 653], "ζ = 1/2*": [34, 38, 77, 101, 112, 134, 143, 150, 161, 182, 190, 206, 234, 262, 289, 297, 331, 339, 341, 354, 384, 395, 401, 414, 439, 480, 497, 503, 511, 522, 560, 560, 571, 581, 595, 604, 639, 649, 652], "ζ = 1": [49, 56, 105, 113, 122, 131, 147, 148, 158, 182, 190, 198, 234, 264, 285, 288, 339, 340, 343, 367, 383, 393, 393, 422, 438, 475, 503, 505, 519, 545, 562, 564, 577, 581, 590, 594, 636, 647, 651]}, "(0, ζ, 0)": {"ζ = 0": [0, 0, 0, 82, 103, 140, 143, 148, 151, 166, 190, 198, 234, 261, 288, 316, 326, 329, 343, 350, 379, 400, 404, 442, 470, 481, 484, 487, 494, 535, 545, 550, 559, 587, 592, 640, 641, 649, 661], "ζ = 1/2*": [65, 86, 94, 102, 119, 139, 145, 150, 164, 172, 193, 219, 227, 232, 274, 291, 316, 332, 357, 363, 389, 397, 411, 437, 464, 478, 496, 507, 526, 536, 538, 551, 561, 591, 613, 629, 630, 639, 654], "ζ = 1": [49, 56, 105, 113, 122, 131, 147, 148, 158, 182, 190, 198, 234, 264, 285, 288, 339, 340, 343, 367, 383, 393, 393, 422, 438, 475, 503, 505, 519, 545, 562, 564, 577, 581, 590, 594, 636, 647, 651]}, "(0, 0, ζ)": {"ζ = 0": [0, 0, 0, 82, 105, 140, 143, 148, 156, 166, 190, 198, 234, 261, 288, 316, 325, 326, 329, 378, 379, 400, 404, 442, 460, 481, 484, 487, 494, 502, 550, 557, 558, 591, 592, 640, 641, 649, 664], "ζ = 1/4*": [45, 52, 90, 99, 108, 135, 140, 146, 154, 162, 167, 191, 254, 256, 272, 297, 326, 335, 341, 377, 379, 397, 399, 422, 453, 473, 476, 491, 498, 526, 542, 554, 561, 572, 609, 636, 641, 654, 665], "ζ = 1/2": [76, 83, 93, 99, 108, 137, 140, 147, 148, 162, 184, 202, 212, 262, 268, 284, 331, 333, 348, 377, 379, 388, 398, 403, 436, 474, 483, 497, 514, 516, 538, 554, 561, 571, 614, 633, 640, 660, 662]}}, "density_of_states": {"bin_width_cm-1": 40, "percent_of_modes": [0, 3, 8, 11, 7, 4, 6, 3, 8, 7, 5, 5, 7, 8, 6, 7, 5]}, "mean_frequency_cm-1": 360, "mean_frequency_by_element_cm-1": {"Zn": 181, "Sn": 207, "O": 462}, "debye_temperature_of_the_mean_frequency_K": 690, "widest_gap_cm-1": 0, "zero_point_energy_meV_per_atom": 66.9, "vibrational_free_energy_meV_per_atom": {"50 K": 67, "100 K": 65, "200 K": 56, "298 K": 40, "600 K": -45, "1000 K": -214}, "vibrational_entropy_J_per_K_mol_atoms": {"50 K": 1.3, "100 K": 4.8, "200 K": 12.4, "298 K": 19.1, "600 K": 34.1, "1000 K": 46.2}, "isochoric_heat_capacity_J_per_K_mol_atoms": {"50 K": 2.9, "100 K": 7.5, "200 K": 14.8, "298 K": 19.0, "600 K": 23.1, "1000 K": 24.3}, "isochoric_specific_heat_at_298_K_J_per_g_K": 0.401, "mean_on_site_force_constant_N_per_m": {"Zn": 156, "Sn": 426, "O": 220}, "rms_displacement_along_one_axis_at_298_K_Å": {"Zn": 0.08, "Sn": 0.067, "O": 0.078}, "rms_displacement_along_one_axis_at_0_K_Å": {"Zn": 0.041, "Sn": 0.032, "O": 0.053}, "rms_displacement_by_axis_at_298_K_Å": {"Zn": {"a": 0.078, "b": 0.08, "c": 0.079}, "Sn": {"a": 0.08, "b": 0.059, "c": 0.056}, "O": {"a": 0.083, "b": 0.076, "c": 0.074}}}, "structure": {"cell": {"a": 10.149, "b": 6.315, "c": 5.4, "beta": 111.95}, "sites": [["Zn", "4i", 0.3298, 0, 0.8698], ["Sn", "2a", 0, 0, 0], ["Sn", "4h", 0, 0.262, 0.5], ["O", "4i", 0.115, 0, 0.7416], ["O", "4i", 0.3823, 0, 0.2626], ["O", "8j", 0.1106, 0.2366, 0.2538]], "relaxed_in": "r²SCAN", "starting_structure": "a calculated one from the Alexandria database"}, "ground_state": {"method": "r²SCAN", "program": "dft", "energy_above_hull_meV_per_atom": 84, "magnetic_order": "none"}, "notes_on_the_results": {"notes": ["The zone's boundary is listed only where a wave doubles the cell. The softest mode there has 60% of its kinetic energy on Sn, 21% on Zn and 19% on O, and moves the atoms mostly along c.", "The spectrum has no gap wider than 6 cm⁻¹."]}, "run_times": {"this_property": ["r²SCAN single point (13 atoms, 192 k-points): 21 s on 4 vCPUs (AMD EPYC).", "r²SCAN single point, 105 runs: from 10 s (13 atoms, 192 k-points) to 35 s (26 atoms, 96 k-points) on 16 vCPUs (AMD EPYC), summing to 38 min.", "r²SCAN DFPT permittivity and Born charges with their ground state (13 atoms, 105 k-points, further k-points of its own for the field's response): 52 s on 16 vCPUs (AMD EPYC).", "phonopy, phonon spectrum and thermal properties from given force constants (13 atoms): 9 s on 4 vCPUs (Intel Xeon).", "phonopy, phonon density of states from given force constants (13 atoms): 4 s on 4 vCPUs (Intel Xeon).", "phonopy, phonon dispersion from given force constants (13 atoms): 1 s on 4 vCPUs (Intel Xeon).", "Together these used 10 vCPU-hours."]}}